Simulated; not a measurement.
{"formula": "Ti5BBi3", "space_group": "P6_3/mcm", "property": "orbital make-up of the electronic states", "method": {"name": "r²SCAN, with Löwdin's projections of the states", "program": "our DFT code", "known_error": "In our tests on 61 crystals, our DFT code and VASP agreed within 0.05 eV on a centre and 1 point on a share nine times in ten, but another choice of orbitals often changes a share by 10 to 60% of itself, and typically moves a centre by 0.1 eV, or by 0.3 for an early metal's d and 0.7 for a metal's p."}, "notes": ["Our DFT code projects the states on free atoms' orbitals, made orthogonal by Löwdin's method, and our own script averages over energy, so counts and shares are approximate.", "A shell's centre is the mean energy of the middle 80% of its filled states, over all its element's atoms, and its marks are the means around their 10% and 90% points. Its count includes its share of the bonds, so a formally empty shell has one too.", "Energies are from the Fermi level, and states are counted down to −17 eV. A shell may have gaps between its marks, so its centre is a mean and needn't be a level. Weight in a distant band can pull a mark far out, and the centre too.", "Densities of states are of both spins, and are converged to about 5%, except beside narrow peaks and in dips. Those at the Fermi level are averaged over about 0.1 eV, so beside a steep edge they take in its tail.", "The rest of the states lies in shells that aren't named, such as most elements' outer s, or in no orbital, as between the atoms. Most metals' empty p shells aren't projected on, so their neighbours' counts and shares take in part of that weight.", "These states are calculated without spin–orbit coupling, which would split Bi 6p."], "values": {"filled_shells": {"Ti 3d": {"electrons_per_atom": 3.0, "centre_eV": -1.9, "lower_mark_eV": -5.0, "upper_mark_eV": -0.4}, "B 2p": {"electrons_per_atom": 2.6, "centre_eV": -2.93, "lower_mark_eV": -5.6, "upper_mark_eV": -1.4}, "Bi 6s": {"electrons_per_atom": 1.6, "centre_eV": -12.2, "lower_mark_eV": -13.3, "upper_mark_eV": -9.1}, "Bi 6p": {"electrons_per_atom": 3.6, "centre_eV": -4.03, "lower_mark_eV": -6.1, "upper_mark_eV": -2.1}}, "states_at_the_fermi_level_per_eV_per_atom": 0.36, "mean_states_per_eV_per_atom_in_ranges_from_the_fermi_level": {"−1.5 to 0 eV": 0.6, "−0.3 to 0 eV": 0.46, "0 to 0.3 eV": 0.67, "0 to 1.5 eV": 1.09}, "shares_at_the_fermi_level_percent": {"Ti 3d": 89, "Bi 6p": 3, "B 2p": 2, "Bi 6s": 1, "the rest": 5}, "states_at_the_fermi_level_per_eV_per_atom_of_its_element": {"Ti 3d": 0.58, "B 2p": 0.07, "Bi 6s": 0.006, "Bi 6p": 0.037}}, "structure": {"cell": {"a": 8.264, "c": 5.524}, "sites": [["Ti", "4d", "1/3", "2/3", 0], ["Ti", "6g", 0.2196, 0, 0.25], ["B", "2b", 0, 0, 0], ["Bi", "6g", 0.604, 0, 0.25]], "relaxed_in": "r²SCAN", "starting_structure": "a calculated one from the Alexandria database"}, "ground_state": {"method": "r²SCAN", "program": "our DFT code", "energy_above_hull_meV_per_atom": 65, "magnetic_order": "none"}, "notes_on_the_results": {"notes": ["Within 1.5 eV of the Fermi level the density of states, per eV and atom and averaged over about 0.1 eV, is highest (1.47) at +1.05 eV. Within 1.5 eV of the Fermi level it is lowest (0.35) at −0.05 eV."]}, "run_times": {"this_property": ["Our DFT code, r²SCAN single point with density of states (18 atoms, 175 k-points, 972-point k-mesh for the density of states): 28 s on 16 vCPUs (Intel Xeon)."]}}